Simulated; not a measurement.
{"step": "Ti(N(CH3)2)* → Ti* + N(CH3)2*", "face": "C54-TiSi₂(111)", "about": "Part of a network of reactions for the thermal atomic layer deposition of TiSi2 on itself. The slab was cut from the crystal at rev-vdW-DF2's lattice (a = 4.805, b = 8.267, c = 8.541 Å), and is 6.9 Å thick, with its lowest 42% of atoms held and Si outermost. In rev-vdW-DF2 it had the lowest surface energy of 26 endings of 9 low-index faces that aren't polar, each in its smallest cell, at chemical potentials midway between those of the film's equilibria with its two neighbouring solids. In rev-vdW-DF2's tests of this slab with Cl, CO and an adatom, a finer k-mesh than the energies' moved an energy of adsorption by up to 0.01 eV (1.1%), a wider cell (where the site was the same) by 0.006 eV (0.5%), and more held layers by 0.04 eV (3.5%), where the percentages are of those energies' mean size. The film is taken to be this form of the crystal, though it may grow in another, or be amorphous.", "method": "Plane-wave PAW DFT in our DFT code. rev-vdW-DF2 made the structures and vibrations, from starts that learned potentials proposed, and r²SCAN+rVV10, optB88-vdW and RPBE are single points on those structures. optB88-vdW is close kin to rev-vdW-DF2, so their agreement shows little, and RPBE has no dispersion, so it binds large fragments too weakly. A star marks what is adsorbed. Each fragment is alone in its cell on a clean face, where a film that grows is crowded and rough. Energies are electronic, with no zero-point energy unless they say so. The slab is Ti24Si48, with its lowest 30 atoms held, in a cell of 1.36 nm² by 25 Å, with a dipole correction. Its k-mesh is 2×2 shifted for structures and 3×3 for energies, which are extrapolated from a Gaussian smearing of 0.2 eV. Each energy had a search for lower electronic states. rev-vdW-DF2's also tested for a magnet, and the other methods have spin only where it found one. Wavenumbers are with the slab held still, so by the reduced mass the stretch of a bond to one of its atoms is too low, by up to about half where that atom is much the lighter. Reactants and products are each at their lowest found, and apart, from runs that aren't among those timed here. Atoms count as bonded within 1.22 times the sum of their covalent radii plus 0.1 Å, and hollows of different stacking aren't told apart.", "search": "The learned potential PET-MAD began 18 scans and 40 guesses with the bonds half made, and refined the lowest, which it also tried at 24 other places. Another learned potential climbed from 32 copies of the lowest tops. DFT tried 2 of the lowest paths, and a lower one may exist. Moves between sites and conformers are taken to be faster than the step. One calculator jumped between all these structures, which is the likely cause of any warning on its trajectory's energy.", "known_errors": ["Against 15 barriers of small molecules on Ru, Rh, Ir and NiAl, derived from measurements (three are those of functionals that match molecular beams, one of them RPBE), the mean absolute error was 0.41 eV (46% of the mean size) in rev-vdW-DF2, 0.50 (55%) in r²SCAN+rVV10, 0.35 (39%) in optB88-vdW and 0.16 (18%) in RPBE. On average rev-vdW-DF2 put the 7 from the gas 0.56 eV (77%) too low, the 5 splittings on the surface 0.29 eV (31%) too low and the 3 recombinations 0.28 eV (22%) too high. In rev-vdW-DF2, 29 differences between them of over 0.2 eV (0.87 on average) were 58% off, and 86% had the right sign. So rev-vdW-DF2 missed our pass mark (0.2 eV and 25%, with differences under 50% off and 85% right in sign). RPBE met it. Trends between faces are barely tested. No measured case had a halogen, a precursor or a large ligand, or was on Mo or a silicide.", "In all 26 whole reactions that were checked against tabulated enthalpies (of metal halides, carbonyls and RuO₄), all four methods put the way from the gaseous precursor to the film too far uphill, by a mean 1.6 to 1.9 eV a molecule (47% to 57% of the mean size). Their spread doesn't show this error, and how it's shared among the steps is unknown.", "A random 162 steps were searched again on PET-MAD alone, about three times as hard and from another seed. In rev-vdW-DF2 its top was over 0.1 eV lower (about 14% of a typical barrier) in 24, and that much higher in 11. Only 10 of the lower ones were converged saddles that lead to the products, and those were at most 0.5 eV lower.", "As a test of the program alone, VASP made r²SCAN+rVV10 single points on the same structures for 1099 steps of smaller fragments without spin. Its barriers differed from our DFT code's by a mean 0.004 eV (0.6% of their mean size), and by at most 0.03."], "outcome": "The top is a saddle that was converged on DFT's forces, with a negative curvature along its mode. DFT relaxations from its two sides gave the structures before and after it. Those could stop at 0.05 eV/Å, so either may be a shelf and no true minimum.", "top_above_the_reactants_eV": {"r²SCAN+rVV10": 1.27, "optB88-vdW": 1.18, "RPBE": 1.44}, "reaction_energy_eV": {"rev-vdW-DF2": 0.46, "r²SCAN+rVV10": 0.37, "optB88-vdW": 0.5, "RPBE": 0.8, "range": "0.43 eV, 81% of their mean size (0.13 eV without RPBE)", "signs": "agree"}, "rates": {"about": "By transition-state theory, at kT/h over the highest in free energy of the top and the two sides, with no tunnelling, diffusion or count of equivalent paths. Where two fragments meet, a constant is per site, and is to be multiplied by both coverages. The adsorbate's atoms vibrate harmonically on a rigid slab, with imaginary modes and those under 50 cm⁻¹ raised to that, which understates the entropy of what is loosely bound.", "°C": [200, 300, 400], "forward": {"rev-vdW-DF2_zero_point_change_to_the_top_eV": 0.01, "rev-vdW-DF2_prefactor_over_the_top_at_300_°C_per_s": "1.7e+11", "log10_rate_constant_per_s": {"rev-vdW-DF2": [-1.6, 0.6, 2.2], "r²SCAN+rVV10": [-2.5, -0.1, 1.6], "optB88-vdW": [-1.4, 0.8, 2.3], "RPBE": [-4.2, -1.5, 0.4], "range": [2.8, 2.3, 1.9], "range_without_RPBE": [1.1, 0.9, 0.7]}}, "backward": {"rev-vdW-DF2_zero_point_change_to_the_top_eV": -0.03, "rev-vdW-DF2_prefactor_over_the_top_at_300_°C_per_s": "5.3e+12", "log10_rate_constant_per_s": {"rev-vdW-DF2": [5.3, 6.6, 7.6], "r²SCAN+rVV10": [3.4, 5.0, 6.2], "optB88-vdW": [5.9, 7.1, 7.9], "RPBE": [6.2, 7.4, 8.2], "range": [2.8, 2.4, 2.0], "range_without_RPBE": [2.5, 2.1, 1.7]}}}, "in_rev-vdW-DF2": {"apart": {"Ti(N(CH3)2)*": "Ti to 4 Si and 2 Ti", "Ti*": "Ti to 4 Si and 2 Ti", "N(CH3)2*": "N to 1 Si and 1 Ti"}, "along_the_path": {"before": {"eV_against_the_top_on_the_structures_mesh": -0.95, "parting_Ti1–N6_Å": 2.26, "bonded": "Ti to 4 Si and 2 Ti; N to 1 Si"}, "top": {"eV_against_the_top_on_the_structures_mesh": 0.0, "parting_Ti1–N6_Å": 4.14, "bonded": "Ti to 4 Si and 2 Ti; N to 1 Si"}, "after": {"eV_against_the_top_on_the_structures_mesh": -0.22, "parting_Ti1–N6_Å": 4.32, "bonded": "Ti to 4 Si and 2 Ti; N to 2 Si"}}, "at_the_top": {"bonds_to_the_slab_Å": {"Ti1–Ti(s)": [2.53, 3.03], "Ti1–Si(s)": [2.56, 2.58, 2.6, 2.83], "N6–Si(s)": [1.84]}, "own_bonds_Å": {"C2–N6": 1.47, "N6–C7": 1.47}, "bader_charge_e": 0.23, "bader_charges_e": {"Ti1": 0.93, "C2": 0.32, "N6": -1.34, "C7": 0.31}, "work_function_eV": {"clean": 4.68, "with_it": 4.09}, "d_band_centre_of_the_bonded_atoms_when_clean_eV": 1.08, "moment_of_the_cell_μB": 0.63, "largest_move_of_a_slab_atom_Å": 0.98, "wavenumbers_cm-1": "59 94 137 172 189 196 224 228 263 272 293 486 897 1025 1066 1113 1124 1205 1381 1403 1410 1426 1430 1446 2869 2873 2935 2944 2967 2989", "structure_Å": "Ti1 0.00 0.00 0.53; C2 3.01 -2.58 2.60; H3 3.62 -3.27 3.20; H4 2.43 -1.94 3.29; H5 3.68 -1.93 2.02; N6 2.15 -3.35 1.70; C7 1.27 -4.24 2.45; H8 0.67 -4.86 1.76; H9 0.57 -3.68 3.10; H10 1.87 -4.91 3.09; Ti(s) -0.37 0.29 -1.95; Ti(s) 2.56 -0.48 -1.01; Si(s) -1.21 -1.98 -0.58; Si(s) 1.46 1.84 -0.48; Si(s) 1.39 -2.45 0.28; Si(s) -2.03 1.57 0.10"}}, "doubts": ["Some of these results are doubtful; see the notes after them."], "notes_on_the_results": {"doubts": ["On a rigid slab the saddle has no imaginary mode, so its lowest one is left out of the rates.", "The top moves an atom of the slab by 0.98 Å, so it doesn't simply lie on the face as that was cut."]}, "run_times": ["a search for a fragment's poses with the learned potential PET-MAD (82 atoms): 647 s on 16 vCPUs (AMD EPYC).", "a search for a step's saddles with the learned potential PET-MAD (82 atoms): 1,593 s on 16 vCPUs (AMD EPYC).", "rev-vdW-DF2 search for a saddle and its ends in our DFT code, with the learned potential PET-MAD choosing the steps, 2 runs (82 atoms): 270 to 2,837 s each on 16 vCPUs (AMD EPYC).", "rev-vdW-DF2 relaxation of a slab in our DFT code (72 atoms): 25 s on 16 vCPUs (AMD EPYC).", "rev-vdW-DF2 single point on a slab in our DFT code, with a search for lower electronic states, 3 runs (72 to 82 atoms): 14 to 442 s each on 16 vCPUs (AMD EPYC).", "r²SCAN+rVV10 single point on a slab in our DFT code, with a search for lower electronic states, 2 runs (72 to 82 atoms): 85 to 734 s each on 16 vCPUs (AMD EPYC).", "optB88-vdW single point on a slab in our DFT code, with a search for lower electronic states, 2 runs (72 to 82 atoms): 27 to 274 s each on 16 vCPUs (AMD EPYC).", "RPBE single point on a slab in our DFT code, with a search for lower electronic states, 2 runs (72 to 82 atoms): 19 to 216 s each on 16 vCPUs (AMD EPYC).", "searches for saddles and their ends with a learned potential, and not DFT (82 atoms): 42 s on one shared H100.", "rev-vdW-DF2 force constants of an adsorbate by finite differences in our DFT code, 2 runs (82 atoms): 411 to 597 s each on 16 vCPUs (AMD EPYC)."]}